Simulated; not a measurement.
{"formula": "Pt2Cu3Zn", "space_group": "P2_1/m", "property": "electric field gradients and quadrupole couplings", "method": {"name": "r²SCAN", "program": "dft", "known_error": "These runs use's own PAW data, which differ from the ground state's."}, "notes": ["The gradients are for atoms at rest. Vzz is the tensor's principal value of largest size. A coupling is the size of eQVzz/h, for the isotope's tabulated quadrupole moment Q (Stone, IAEA, INDC(NDS)-0833, 2021). A site's number counts its element's sites in the structure's order.", "Spin–orbit coupling is left out, which can move the gradients at and beside Pt. In our tests it moved some heavy elements' by next to nothing, and Bi's in Bi₂Se₃ by over half."], "caution": "Some of these results are doubtful; see the notes after them.", "values": {"sites": {"Pt1": {"Vzz_1e21_V_per_m2": 8.93, "asymmetry": 0.57, "Vzz_axis": "at 50° to its shortest bond (to Cu)"}, "Pt2": {"Vzz_1e21_V_per_m2": 2.83, "asymmetry": 0.36, "Vzz_axis": "at 78° to its shortest bond (to Zn)"}, "Cu1": {"Vzz_1e21_V_per_m2": -1.45, "asymmetry": 0.93, "isotope": "63Cu", "quadrupole_coupling_size_MHz": 7.7, "highest_NQR_line_MHz": 4.37}, "Cu2": {"Vzz_1e21_V_per_m2": 3.35, "asymmetry": 0.19, "isotope": "63Cu", "quadrupole_coupling_size_MHz": 17.8, "highest_NQR_line_MHz": 8.96}, "Cu3": {"Vzz_1e21_V_per_m2": -1.57, "asymmetry": 0.95, "isotope": "63Cu", "quadrupole_coupling_size_MHz": 8.33, "highest_NQR_line_MHz": 4.75}, "Zn": {"Vzz_1e21_V_per_m2": 4.76, "asymmetry": 0.02, "isotope": "67Zn", "quadrupole_coupling_size_MHz": 14.0, "highest_NQR_line_MHz": 4.21}}}, "structure": {"cell": {"a": 5.273, "b": 3.78, "c": 7.902, "beta": 91.3}, "sites": [["Pt", "2e", 0.1351, 0.25, 0.4074], ["Pt", "2e", 0.6382, 0.25, 0.0919], ["Cu", "2e", 0.1329, 0.25, 0.0789], ["Cu", "2e", 0.6153, 0.25, 0.751], ["Cu", "2e", 0.6239, 0.25, 0.4223], ["Zn", "2e", 0.1162, 0.25, 0.7476]], "relaxed_in": "r²SCAN", "starting_structure": "a calculated one from the Alexandria database"}, "ground_state": {"method": "r²SCAN", "program": "dft", "energy_above_hull_meV_per_atom": 47, "magnetic_order": "none"}, "notes_on_the_results": {"notes": ["At Pt2, a coarser mesh of k-points changes the gradient by 8%.", "By Löwdin's projections in the DFT code, Pt1's d orbitals hold 9.30 electrons, and dxy + dx²−y² − (dxz + dyz)/2 − dz² is −0.02, with z along the axis of Vzz; Pt2's d orbitals hold 9.29 electrons, and dxy + dx²−y² − (dxz + dyz)/2 − dz² is −0.02, with z along the axis of Vzz. These counts move charge from anions to cations, so they compare only between sites with like neighbours, and to about 0.03 electron. A positive imbalance makes Vzz more positive, but uneven p orbitals, which aren't counted, often outweigh it.", "The gradient at Pt1 and Pt2 is what is left of large parts that cancel.", "At Cu1, Cu2, Cu3 and Zn, a coarser mesh of k-points may change the gradient by up to a quarter, or by 0.04 × 10²¹ V/m² where it is small.", "We haven't compared a gradient at Pt1 and Pt2 with measurement, so the known error doesn't cover it.", "Where the asymmetry is near 1, Vzz's sign and axis say little."]}, "run_times": {"this_property": ["r²SCAN single point with electric field gradients (12 atoms, 1,152 k-points): 32 s on 16 vCPUs (Intel Xeon).", "r²SCAN single point with electric field gradients on a coarser k-mesh as a check (12 atoms, 560 k-points): 50 s on 4 vCPUs (Intel Xeon).", "r²SCAN single point (12 atoms, 560 k-points): 63 s on 16 vCPUs (Intel Xeon).", "Together these used 29 vCPU-minutes."]}}